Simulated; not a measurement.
{"material": "R-3m SrSn₂As₂(0001) on Fd-3m MgCu₂(111)", "family": "joints between two conductors", "design": {"substrate": "MgCu2", "film": "SrSn2As2", "fit": 1}, "method": "One abrupt interface between two stoichiometric slabs in vacuum, at 0 K, with the film strained to the substrate. Indices are on the axes of each space group's standard setting. Each crystal was relaxed beforehand in r²SCAN+rVV10 in VASP. The learned potential PET-MAD ranked its faces and endings, and with D3 chose the arrangement, and but for magnetic metals and some other magnets set the film's thinning and inner displacements and each slab's far face, which DFT holds as they are. r²SCAN+rVV10 in our DFT code (PAW, 480 eV, dipole correction) relaxed up to 6 Å on each side of the interface, and the same atoms of each slab alone, for up to three pairs of endings. The values are those of the pair with the highest work of separation less the cost of its two cuts, which is the potential's less what the bare slabs gain in DFT.", "check_against_measurements": {"summary": "The works were compared with published values for 30 pairs. The 6 pairs of solid elements, whose values rest on estimated surface energies, were 0.27 J/m² off (root mean square), but the 24 of a metal on a carbide, nitride or boride, mostly measured as liquid drops and then raised by 28% (the median by which the solid metals' calculated surface energies exceed their liquids' measured surface tensions), were 1.3 J/m² too high on average, and their differences hardly beat predicting none (1.15 against 1.26 J/m²). The work functions of 41 faces, nearly all of elements, were 0.31 eV off, and 0.11 eV too low on average. Works between other compounds, and the distance, are unchecked. About a fifth of the library was added after this comparison: most of its magnets, ordered alloys and semimetals, every crystal of over 24 atoms, and those with Pr, Nd or a noble gas.", "properties": {"work of separation": {"bar": "missed, with an error in a change of 1.18 J/m², against a bar of 0.45 and 1.44 for predicting no change", "least_change_taken_as_resolved": "1.45 J/m²"}, "contact potential": {"bar": "missed, with an error in a change of 0.41 eV, against a bar of 0.30 and 0.82 for predicting no change", "least_change_taken_as_resolved": "0.45 eV"}}}, "warnings": ["Nothing tests how far the two crystals would react in time, or whether this interface could be grown. Other faces, endings or oxygen contents can give very different values."], "caution": "Some of these results are doubtful; see the notes after them.", "substrate": {"formula": "MgCu2", "space_group": "Fd-3m", "lattice_lengths_A": [6.94, 6.94, 6.94], "face": "(111)", "cells_in_the_ending": 1, "outer_planes_before_relaxing": "Cu₃, Mg at 1.5 Å, Cu at 2.0 Å, Mg at 2.5 Å", "on_the_relaxed_bare_face": "each element's outermost atom lies at a depth of 0.0 Å for Cu and 1.3 Å for Mg", "bare_work_function_eV": 4.51}, "film": {"formula": "SrSn2As2", "space_group": "R-3m", "lattice_lengths_A": [4.23, 4.23, 26.685], "face": "(0001)", "cells_in_the_ending": 1, "outer_planes_before_relaxing": "Sn, As at 1.4 Å", "on_the_relaxed_bare_face": "each element's outermost atom lies at a depth of 0.0 Å for Sn, 1.4 Å for As and 3.3 Å for Sr", "note": "The lattice lengths are the unstrained crystal's, and the bare levels the strained film's.", "bare_work_function_eV": 3.79}, "fit": "4 cells of SrSn₂As₂(0001) on 3 of MgCu₂(111), with [11-20] along [1-21], in 62.6 Å² and 94 atoms; the film is strained by +0.5% and +0.5% in the plane and −0.4% along its normal", "values": {"work_of_separation_J_per_m2": 1.27, "shortest_distance_across_A": 2.65, "contact_potential_eV": -0.72}, "standard_errors": {"contact_potential_eV": 0.18}, "definitions": {"work_of_separation_J_per_m2": "The energy to part the interface into two relaxed slabs, with the film still strained.", "shortest_distance_across_A": "The shortest distance between an atom of the substrate and one of the film.", "contact_potential_eV": "The film's work function less the substrate's, on the bare faces that join.", "standard_errors": "Rough allowances for tied endings, a field in a slab, charge in r²SCAN's bands or a semimetal's gap on the k-mesh. They aren't statistical, and leave out the method's own error."}, "search": ["the learned potential PET-MAD, with D3's dispersion, relaxed 30 placings of 3 pairs of endings, and has a work of separation of 1.44 J/m² for this one", "MgCu₂ ends, before relaxing and in one cell of its face, in Cu₃, Mg at 1.5 Å, Cu at 2.0 Å, Mg at 2.5 Å", "SrSn₂As₂ ends, before relaxing and in one cell of its face, in Sn, As at 1.4 Å"], "other_endings": ["in the same DFT with MgCu₂ ending in Mg, Cu at 0.5 Å, Mg at 1.0 Å, Cu₃ at 2.5 Å, which ranks 0.29 J/m² behind: contact potential −0.22 eV and work of separation 0.99 J/m², with a bare work function of 4.00 eV for MgCu₂ and Sn–Cu nearest across (its joined cell's furthest atom, of Sn, moved 0.70 Å)", "in the same DFT with MgCu₂ ending in Mg, Cu₃ at 1.5 Å, which ranks 0.35 J/m² behind: contact potential +0.51 eV and work of separation 1.01 J/m², with a bare work function of 3.28 eV for MgCu₂ and Sn–Cu nearest across (its joined cell's furthest atom, of Sn, moved 1.20 Å; less sure, for a rearranged joined cell)"], "bonding": "shortest distance across 2.65 Å (Sn–Cu, the film's atom first); contacts within 1.17 times their covalent radii and 0.7 Å of both atoms' shortest: Sn–Cu 14.4 per nm² at 2.65–2.74 Å", "structure": {"cell_A": [[0.0, 8.499, 0.0], [-7.361, -4.25, 0.0], [0.0, 0.0, 43.2]], "symbols": "Mg Cu Mg Cu Cu Cu Mg Cu Mg Cu Cu Cu Mg Cu Mg Cu Cu Cu Mg Cu Mg Cu Cu Cu Mg Cu Mg Cu Cu Cu Mg Cu Mg Cu Cu Cu Mg Cu Mg Cu Cu Cu Mg Cu Mg Cu Cu Cu Mg Cu Mg Cu Cu Cu Sn As Sr As Sn Sn As Sr As Sn Sn As Sr As Sn Sn As Sr As Sn Sn As Sr As Sn Sn As Sr As Sn Sn As Sr As Sn Sn As Sr As Sn", "substrate_atoms": 54, "positions_from_the_learned_potential_A": [[-4.91, -0.0, 7.59], [-4.91, 2.83, 8.01], [-2.46, 1.42, 8.52], [-6.14, 3.54, 10.0], [-3.68, 3.54, 10.0], [-4.91, 1.42, 10.0], [-2.45, 1.42, 11.52], [-4.91, -0.0, 11.99], [-4.91, 2.83, 12.47], [-1.23, 0.71, 13.96], [-3.69, 0.71, 13.97], [-2.46, 2.84, 14.0], [-4.9, 2.83, 15.47], [-2.43, 1.38, 15.94], [-4.9, -0.01, 16.55], [-3.69, 2.13, 17.88], [-6.12, 2.14, 17.87], [-2.46, -0.02, 17.88], [-0.0, -0.0, 7.59], [-0.0, 2.83, 8.01], [-4.91, 5.67, 8.52], [-1.23, 3.54, 10.0], [-6.14, -0.71, 10.0], [-0.0, 1.42, 10.0], [-4.91, 5.67, 11.52], [-0.0, 8.5, 11.99], [-0.0, 2.83, 12.47], [-3.68, 4.96, 13.97], [-6.14, -3.54, 14.0], [-4.91, -1.41, 13.96], [-0.0, 2.83, 15.47], [-4.88, -2.79, 15.94], [-0.01, 8.49, 16.54], [-6.15, -2.12, 17.9], [-1.21, 2.14, 17.89], [-4.9, 4.24, 17.87], [-2.46, 4.25, 7.59], [-2.45, -1.42, 8.01], [-0.0, 5.67, 8.52], [-3.68, -0.71, 10.0], [-1.23, -0.71, 10.0], [-2.46, 5.67, 10.0], [-0.0, 5.67, 11.52], [-2.45, 4.25, 11.99], [-2.45, 7.08, 12.47], [-6.14, 0.71, 13.99], [-1.23, 4.96, 13.96], [-7.36, 2.84, 13.97], [-2.46, -1.41, 15.42], [-0.05, 5.67, 15.95], [-2.45, 4.26, 16.54], [-1.24, 6.39, 17.89], [-3.66, 6.38, 17.89], [-7.36, -0.02, 17.9], [-6.13, 0.7, 35.61], [-7.36, -1.42, 34.23], [-4.9, -1.42, 32.31], [-6.13, 0.7, 30.34], [-3.68, 0.7, 28.99], [-4.9, -1.42, 26.76], [-6.13, 0.71, 25.41], [-7.36, -1.42, 23.5], [-4.9, -1.43, 21.48], [-6.08, 0.71, 20.11], [-6.13, 4.95, 35.61], [-7.36, 2.83, 34.23], [-4.9, 2.83, 32.31], [-6.13, 4.95, 30.34], [-3.68, 4.95, 28.99], [-4.9, 2.83, 26.76], [-6.13, 4.96, 25.41], [-7.36, 2.84, 23.51], [-4.9, 2.83, 21.54], [-6.15, 4.93, 20.11], [-2.45, 2.83, 35.61], [-3.68, 0.7, 34.23], [-1.22, 0.7, 32.31], [-2.45, 2.83, 30.34], [-7.36, -1.42, 28.99], [-1.22, 0.7, 26.76], [-2.45, 2.83, 25.41], [-3.68, 0.7, 23.51], [-1.24, 0.72, 21.48], [-2.46, 2.87, 20.11], [-2.45, 7.08, 35.61], [-3.68, 4.95, 34.23], [-1.22, 4.95, 32.31], [-2.45, 7.08, 30.34], [-7.36, 2.83, 28.99], [-1.22, 4.95, 26.76], [-2.45, 7.08, 25.41], [-3.67, 4.96, 23.51], [-1.21, 4.97, 21.48], [-2.45, 7.08, 20.2]], "relaxed_positions_A": [[-4.91, -0.0, 7.59], [-4.91, 2.83, 8.01], [-2.46, 1.42, 8.52], [-6.14, 3.54, 10.0], [-3.68, 3.54, 10.0], [-4.91, 1.42, 10.0], [-2.45, 1.42, 11.52], [-4.91, -0.0, 11.99], [-4.91, 2.83, 12.47], [-1.22, 0.71, 13.97], [-3.68, 0.71, 13.98], [-2.45, 2.83, 14.01], [-4.9, 2.82, 15.48], [-2.42, 1.38, 15.97], [-4.89, -0.01, 16.57], [-3.68, 2.12, 17.9], [-6.11, 2.13, 17.91], [-2.45, -0.03, 17.9], [-0.0, -0.0, 7.59], [-0.0, 2.83, 8.01], [-4.91, 5.67, 8.52], [-1.23, 3.54, 10.0], [-6.14, -0.71, 10.0], [-0.0, 1.42, 10.0], [-4.91, 5.67, 11.52], [-0.0, 8.5, 11.99], [0.0, 2.83, 12.47], [-3.68, 4.96, 13.99], [-6.13, -3.54, 14.01], [-4.91, -1.42, 13.97], [0.01, 2.83, 15.49], [-4.88, -2.8, 15.97], [0.01, 8.49, 16.56], [-6.14, -2.12, 17.93], [-1.2, 2.14, 17.92], [-4.9, 4.23, 17.9], [-2.46, 4.25, 7.59], [-2.45, -1.42, 8.01], [-0.0, 5.67, 8.52], [-3.68, -0.71, 10.0], [-1.23, -0.71, 10.0], [-2.46, 5.67, 10.0], [-0.0, 5.67, 11.52], [-2.45, 4.25, 11.99], [-2.45, 7.08, 12.47], [-6.13, 0.71, 14.01], [-1.23, 4.95, 13.97], [-7.35, 2.83, 13.99], [-2.45, -1.42, 15.43], [-0.02, 5.65, 15.97], [-2.44, 4.25, 16.56], [-1.22, 6.39, 17.91], [-3.64, 6.36, 17.9], [-7.34, -0.03, 17.94], [-6.15, 0.7, 35.71], [-7.38, -1.42, 34.33], [-4.92, -1.42, 32.41], [-6.15, 0.7, 30.45], [-3.7, 0.7, 29.1], [-4.92, -1.43, 26.86], [-6.15, 0.7, 25.52], [-7.37, -1.41, 23.58], [-4.91, -1.4, 21.57], [-6.14, 0.7, 20.18], [-6.15, 4.95, 35.71], [-7.38, 2.83, 34.33], [-4.92, 2.83, 32.41], [-6.15, 4.95, 30.45], [-3.7, 4.95, 29.1], [-4.92, 2.82, 26.86], [-6.15, 4.95, 25.52], [-7.37, 2.84, 23.57], [-4.92, 2.85, 21.59], [-6.17, 4.95, 20.17], [-2.47, 2.82, 35.71], [-3.7, 0.7, 34.33], [-1.24, 0.7, 32.41], [-2.47, 2.83, 30.45], [-7.38, -1.42, 29.1], [-1.24, 0.7, 26.86], [-2.47, 2.83, 25.52], [-3.69, 0.72, 23.56], [-1.23, 0.7, 21.57], [-2.45, 2.85, 20.16], [-2.47, 7.07, 35.71], [-3.7, 4.95, 34.33], [-1.24, 4.95, 32.41], [-2.47, 7.08, 30.45], [-7.38, 2.83, 29.1], [-1.24, 4.95, 26.86], [-2.47, 7.08, 25.52], [-3.7, 4.96, 23.57], [-1.24, 4.97, 21.58], [-2.46, 7.08, 20.25]], "largest_force_eV_per_A": 0.026}, "notes_on_the_results": {"warnings": ["SrSn₂As₂ has few states at its Fermi level, which its faces, strain or doping can therefore move, and it's calculated without spin–orbit coupling. On this k-mesh its slab shows a gap of 0.35 eV, within which that level is unsure, and the standard errors allow half of it."]}, "run_times": ["structure search with the learned potential PET-MAD and D3 (94 atoms): 140 s on 16 vCPUs (AMD EPYC).", "r²SCAN+rVV10 relaxation of a slab in our DFT code, 7 runs (40 to 94 atoms): 39 to 296 s each on 16 vCPUs (AMD EPYC, Intel Xeon).", "r²SCAN+rVV10 single point of a slab in our DFT code, 3 runs (94 atoms): 236 to 447 s each on 60 vCPUs (AMD EPYC, Intel Xeon).", "r²SCAN+rVV10 single point of a slab in our DFT code, 4 runs (40 to 54 atoms): 124 to 355 s each on 16 vCPUs (AMD EPYC, Intel Xeon)."]}